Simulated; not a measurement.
{"material": "amorphous SiO₂/largely crystalline HfO₂ with an oxide layer of 50% La and 50% Mo", "family": "dipole layers between amorphous silica and largely crystalline hafnia", "design": {"dopant": "La", "codopant": "Mo", "share": 50}, "added_cations_1e14_per_cm2": {"La": 3.63, "Mo": 3.63}, "method": "Learned potentials made this structure. NEP89 quenched the two films, and PET-MAD relaxed them, and then, with every mass set to 25 u, melted the middle of the stack at 5000 K, held it at 3200 K for 4.5 ps, cooled it to 1400 K in 9 ps and then to 100 K, and relaxed it. r²SCAN at 500 eV (PAW, Γ point, dipole correction) then relaxed it for up to 12 steps, towards 0.12 eV/Å. Atoms tagged 0 stayed where the potentials put them, and those tagged 2 moved as one body. The undoped stacks' and crystalline oxides' values were calculated beforehand in the DFT code, with the same PAW files. A threshold shift is the vacuum step of a blank, which is the same stack with a layer of HfO₂, less this stack's.", "check_against_measurements": "This method missed its check: for six elements, differences between mean shifts were 0.32 V off, where 0.25 was allowed and predicting no change gives 0.44. That supports a large change's direction, and not its size. The other quantities are unchecked. No measured shift was compared for Mo.", "limits": "There is no silicon channel, gate metal or fixed charge, and the layer was put at the interface by hand. The potentials have no explicit long-range electrostatics. PET-MAD's energies favour large dipoles more than r²SCAN's do, so it probably exaggerates differences between layers. The slab's free faces can set its gap. The melt's height is fixed by an assumed volume for each oxide, which the added thickness mostly repeats.", "note": "This is one small glass. Its step scatters from glass to glass by 0.6 to 1.2 V, depending on the layer, so only the mean of many is a prediction. A state's shares are as the DFT code divides it among the atoms, and another division would give other shares.", "zero_of_the_shifts": "The blank only adds HfO₂ to HfO₂, which should shift nothing, yet its vacuum step lies 0.26 ± 0.05 V from that of the stack with no layer, for an unknown cause. So the zero of these shifts is unsure by about that much, and those from the blank were mostly more negative than the measured ones.", "threshold_shift_of_all_cells_V": {"mean": -0.446, "standard_error": 0.066, "cells": 127, "mean_from_the_stack_with_no_layer": -0.179}, "r2SCAN": {"vacuum_step_hafnia_less_silica_eV": -1.354, "slab_gap_eV": 3.051, "highest_filled_state_shares": {"O": 0.96, "Si": 0.01, "Hf": 0.02, "Mo": 0.01, "La": 0.0}, "lowest_empty_state_shares": {"O": 0.4, "Si": 0.01, "Hf": 0.03, "Mo": 0.56, "La": 0.01}, "threshold_shift_V": -0.508, "largest_force_left_eV_per_angstrom": 0.116, "dopants": {"La": {"effective_coordination_number": 4.63, "oxygen_bond_angstrom": 2.39, "share_of_its_oxygens_on_Si": 0.58, "share_of_its_oxygens_on_Hf": 0.37}, "Mo": {"effective_coordination_number": 3.96, "oxygen_bond_angstrom": 1.789, "share_of_its_oxygens_on_Si": 0.18, "share_of_its_oxygens_on_Hf": 0.47}}, "Si_O_Si_bridges": 41, "oxygens_on_one_Si": 14, "O_O_bonds": 0}, "structure_from_the_learned_potentials": {"cell_angstrom": [10.5, 10.5, 30.0], "elements": "O O O O Si O Si O O O O O Si O O Si Si Si O Si Si O O O Si O Si O O Si O O O Si O O O O O Si Si O O Si O O O O O Si Si O O O O O O Si Si O Si O O O Si Si O O Si O O Si O Hf Hf O O O O O O O O O O O O Hf O O Hf Hf O O O Hf Hf O O Hf O Hf Hf O Hf Hf Hf Hf O O Hf O Hf O O O O O O O O O O Hf O O O O Hf Hf Hf Hf O O O O Hf O Hf O O Hf O O Mo Mo O La La O O O O La O La Mo Mo O O O O O O O O O O O O", "tags": "01001111001000010100011011110001001000001110110010001011111100011010110121211222221112211222122211121112112111222212111121112122211212222221211111111111111111111111111111", "positions_angstrom": [[7.958, 3.794, 7.574], [6.086, 8.469, 9.988], [5.118, 6.359, 5.274], [9.864, 5.05, 6.023], [2.888, 9.715, 9.472], [0.928, 2.952, 9.8], [3.812, 4.985, 10.244], [6.245, 1.835, 11.564], [9.252, 0.925, 7.725], [0.346, 1.408, 5.592], [4.221, 3.758, 11.308], [6.62, 9.999, 7.588], [1.799, 3.466, 8.536], [5.679, 4.941, 7.362], [5.818, 0.955, 5.414], [1.302, 6.536, 13.992], [1.825, 1.175, 6.27], [6.566, 5.641, 13.257], [1.164, 7.209, 6.48], [4.845, 2.131, 5.965], [5.746, 4.946, 5.73], [6.322, 3.625, 9.677], [4.042, 7.905, 16.854], [1.703, 10.051, 6.275], [1.051, 1.423, 10.49], [4.507, 7.516, 12.194], [6.354, 6.927, 10.446], [5.121, 5.93, 10.038], [5.318, 7.782, 7.603], [0.31, 5.913, 7.054], [3.46, 8.271, 5.928], [6.562, 9.312, 14.301], [8.858, 8.914, 8.754], [5.643, 9.071, 8.536], [2.775, 8.756, 10.751], [2.117, 8.838, 8.354], [7.311, 4.863, 5.265], [4.976, 3.59, 5.213], [1.847, 2.175, 7.558], [2.095, 8.552, 6.755], [9.103, 7.364, 9.294], [0.601, 5.28, 13.196], [2.27, 9.371, 15.775], [9.296, 1.217, 6.095], [8.002, 10.228, 17.901], [3.243, 4.093, 9.025], [4.357, 10.012, 8.854], [9.771, 6.56, 8.08], [9.932, 7.022, 10.617], [6.4, 3.652, 8.046], [5.002, 7.804, 6.003], [8.697, 2.614, 5.519], [2.042, 7.562, 12.925], [8.28, 0.032, 5.546], [10.37, 0.393, 10.026], [7.866, 0.586, 10.009], [2.701, 5.972, 10.907], [9.084, 0.031, 9.085], [3.363, 9.379, 17.042], [9.184, 3.283, 16.078], [6.719, 10.214, 5.95], [3.318, 1.574, 5.692], [5.481, 2.404, 7.475], [8.713, 2.878, 11.311], [7.866, 1.52, 11.352], [8.514, 4.124, 6.077], [2.363, 0.684, 9.856], [6.064, 8.851, 5.326], [5.818, 3.337, 11.212], [6.969, 6.614, 11.967], [1.253, 4.799, 7.787], [3.018, 7.44, 11.631], [6.3, 2.391, 22.963], [0.438, 8.925, 16.266], [7.764, 2.389, 24.356], [2.617, 1.889, 17.151], [4.851, 5.726, 18.901], [1.046, 5.892, 22.966], [1.047, 9.396, 22.963], [1.049, 2.395, 22.973], [9.022, 9.405, 22.765], [3.811, 7.645, 24.722], [9.282, 6.034, 16.512], [10.06, 5.907, 19.257], [8.79, 8.321, 12.96], [6.617, 4.137, 24.785], [3.774, 9.406, 22.766], [1.045, 0.632, 19.354], [1.121, 7.551, 17.543], [3.809, 4.143, 24.733], [5.187, 7.64, 23.256], [7.769, 5.888, 24.355], [4.876, 2.257, 19.089], [1.372, 7.644, 24.775], [9.025, 2.392, 22.774], [5.181, 0.642, 23.255], [5.933, 3.999, 18.933], [10.161, 2.32, 18.951], [7.726, 0.489, 20.431], [10.431, 0.645, 23.258], [2.537, 0.388, 20.701], [4.012, 9.458, 20.475], [3.922, 6.11, 20.616], [6.622, 7.64, 24.781], [0.737, 4.149, 19.353], [3.748, 2.18, 20.709], [7.769, 9.393, 24.352], [0.515, 2.315, 16.626], [10.224, 0.766, 21.046], [2.181, 5.582, 19.557], [2.519, 5.892, 24.352], [6.296, 9.391, 22.966], [2.518, 2.393, 24.36], [9.057, 4.144, 24.729], [10.032, 4.03, 21.088], [1.365, 0.642, 24.784], [7.663, 6.554, 9.531], [6.176, 1.552, 16.976], [2.652, 7.838, 20.487], [2.785, 9.715, 18.533], [9.056, 0.641, 24.73], [10.228, 7.606, 21.21], [4.683, 4.123, 21.01], [8.67, 6.015, 20.697], [6.614, 0.642, 24.781], [1.269, 1.756, 12.028], [3.807, 0.645, 24.729], [1.368, 4.146, 24.787], [10.434, 7.644, 23.253], [8.894, 9.344, 20.663], [0.944, 7.472, 19.522], [10.433, 4.141, 23.261], [7.816, 7.75, 20.303], [9.024, 5.894, 22.769], [9.061, 7.646, 24.722], [3.776, 5.889, 22.769], [2.518, 9.396, 24.35], [3.774, 2.397, 22.774], [5.181, 4.138, 23.26], [7.402, 4.568, 20.266], [6.298, 5.888, 22.97], [8.824, 2.304, 20.547], [5.043, 7.704, 21.14], [4.374, 0.016, 16.487], [8.221, 9.655, 13.813], [8.293, 4.808, 15.948], [5.564, 6.137, 14.366], [3.09, 5.704, 17.105], [2.233, 3.31, 13.327], [7.012, 4.693, 17.151], [7.455, 2.442, 19.015], [0.358, 7.517, 14.843], [1.056, 2.36, 14.829], [4.429, 8.127, 14.406], [6.41, 4.257, 12.411], [9.338, 5.126, 11.677], [6.734, 0.675, 18.514], [4.276, 1.997, 16.517], [4.072, 2.256, 14.814], [2.542, 5.875, 14.834], [4.984, 0.626, 21.232], [2.006, 2.677, 19.872], [1.128, 4.1, 17.39], [0.476, 0.38, 17.283], [8.278, 0.616, 12.675], [9.293, 9.816, 15.24], [10.49, 9.327, 19.369], [7.984, 5.273, 14.077], [5.512, 9.956, 19.026], [4.586, 3.748, 17.043]]}, "structure_after_r2SCAN": {"cell_angstrom": [10.5, 10.5, 30.0], "elements": "O O O O Si O Si O O O O O Si O O Si Si Si O Si Si O O O Si O Si O O Si O O O Si O O O O O Si Si O O Si O O O O O Si Si O O O O O O Si Si O Si O O O Si Si O O Si O O Si O Hf Hf O O O O O O O O O O O O Hf O O Hf Hf O O O Hf Hf O O Hf O Hf Hf O Hf Hf Hf Hf O O Hf O Hf O O O O O O O O O O Hf O O O O Hf Hf Hf Hf O O O O Hf O Hf O O Hf O O Mo Mo O La La O O O O La O La Mo Mo O O O O O O O O O O O O", "tags": "01001111001000010100011011110001001000001110110010001011111100011010110121211222221112211222122211121112112111222212111121112122211212222221211111111111111111111111111111", "positions_angstrom": [[7.958, 3.794, 7.574], [6.085, 8.477, 9.99], [5.118, 6.359, 5.274], [9.864, 5.05, 6.023], [2.885, 9.722, 9.464], [0.931, 2.953, 9.802], [3.82, 4.996, 10.202], [6.201, 1.808, 11.535], [9.252, 0.925, 7.725], [0.346, 1.408, 5.592], [4.227, 3.794, 11.296], [6.62, 9.999, 7.588], [1.799, 3.466, 8.536], [5.679, 4.941, 7.362], [5.818, 0.955, 5.414], [1.26, 6.442, 13.908], [1.825, 1.175, 6.27], [6.543, 5.604, 13.233], [1.164, 7.209, 6.48], [4.845, 2.131, 5.965], [5.746, 4.946, 5.73], [6.329, 3.619, 9.667], [3.991, 7.757, 16.767], [1.703, 10.051, 6.275], [1.044, 1.406, 10.458], [4.464, 7.483, 12.132], [6.341, 6.931, 10.438], [5.132, 5.926, 9.988], [5.318, 7.782, 7.603], [0.31, 5.913, 7.054], [3.46, 8.271, 5.928], [6.598, 9.112, 14.187], [8.858, 8.914, 8.754], [5.643, 9.071, 8.536], [2.739, 8.784, 10.754], [2.117, 8.838, 8.354], [7.311, 4.863, 5.265], [4.976, 3.59, 5.213], [1.847, 2.175, 7.558], [2.095, 8.552, 6.755], [9.104, 7.364, 9.294], [0.571, 5.197, 13.088], [2.206, 9.204, 15.686], [9.296, 1.217, 6.095], [7.972, 9.986, 17.809], [3.257, 4.071, 9.004], [4.357, 10.012, 8.854], [9.771, 6.56, 8.08], [9.938, 6.992, 10.601], [6.4, 3.652, 8.046], [5.002, 7.804, 6.003], [8.697, 2.614, 5.519], [1.995, 7.496, 12.871], [8.28, 0.032, 5.546], [10.368, 0.38, 9.999], [7.844, 0.561, 9.988], [2.682, 5.989, 10.8], [9.075, 0.024, 9.074], [3.312, 9.232, 16.937], [9.156, 3.174, 15.964], [6.719, 10.214, 5.95], [3.318, 1.574, 5.692], [5.481, 2.404, 7.475], [8.684, 2.822, 11.294], [7.824, 1.478, 11.337], [8.514, 4.124, 6.077], [2.365, 0.698, 9.814], [6.064, 8.851, 5.326], [5.813, 3.322, 11.188], [6.927, 6.609, 11.964], [1.253, 4.799, 7.787], [2.972, 7.43, 11.578], [6.219, 2.208, 22.841], [0.391, 8.773, 16.209], [7.683, 2.206, 24.234], [2.594, 1.752, 17.026], [4.789, 5.533, 18.796], [0.966, 5.708, 22.844], [0.966, 9.213, 22.841], [0.968, 2.211, 22.851], [8.941, 9.221, 22.643], [3.73, 7.462, 24.6], [9.304, 5.916, 16.494], [10.006, 5.719, 19.142], [8.863, 8.256, 12.837], [6.536, 3.954, 24.663], [3.693, 9.222, 22.645], [0.986, 0.469, 19.254], [1.125, 7.382, 17.455], [3.728, 3.96, 24.611], [5.106, 7.456, 23.134], [7.688, 5.705, 24.233], [4.807, 2.075, 18.955], [1.291, 7.461, 24.653], [8.944, 2.209, 22.652], [5.1, 0.458, 23.133], [5.879, 3.804, 18.815], [10.092, 2.164, 18.83], [7.666, 0.301, 20.309], [10.35, 0.461, 23.136], [2.479, 0.213, 20.596], [3.951, 9.282, 20.348], [3.862, 5.928, 20.503], [6.541, 7.456, 24.659], [0.682, 3.971, 19.239], [3.691, 1.999, 20.585], [7.688, 9.21, 24.23], [0.47, 2.176, 16.513], [10.15, 0.591, 20.927], [2.12, 5.402, 19.472], [2.438, 5.708, 24.23], [6.215, 9.208, 22.844], [2.437, 2.21, 24.238], [8.976, 3.96, 24.607], [9.975, 3.855, 20.977], [1.284, 0.458, 24.662], [7.659, 6.563, 9.532], [6.144, 1.309, 16.861], [2.601, 7.664, 20.351], [2.75, 9.584, 18.421], [8.975, 0.458, 24.608], [10.159, 7.426, 21.091], [4.636, 3.934, 20.897], [8.615, 5.825, 20.575], [6.533, 0.458, 24.659], [1.249, 1.681, 12.0], [3.726, 0.461, 24.607], [1.287, 3.962, 24.665], [10.353, 7.461, 23.131], [8.834, 9.157, 20.531], [0.887, 7.277, 19.413], [10.352, 3.958, 23.139], [7.77, 7.56, 20.164], [8.943, 5.711, 22.647], [8.98, 7.462, 24.6], [3.695, 5.706, 22.647], [2.437, 9.213, 24.228], [3.693, 2.213, 22.652], [5.1, 3.955, 23.138], [7.374, 4.354, 20.155], [6.217, 5.704, 22.848], [8.751, 2.14, 20.417], [4.978, 7.527, 21.018], [4.316, -0.158, 16.309], [8.241, 9.544, 13.72], [8.292, 4.722, 15.902], [5.466, 6.021, 14.299], [3.066, 5.546, 16.992], [2.224, 3.242, 13.252], [7.009, 4.586, 17.099], [7.389, 2.24, 18.884], [0.296, 7.378, 14.779], [1.028, 2.252, 14.733], [4.424, 8.076, 14.345], [6.459, 4.226, 12.365], [9.263, 5.091, 11.631], [6.705, 0.456, 18.397], [4.247, 1.83, 16.4], [4.037, 2.134, 14.704], [2.491, 5.745, 14.73], [4.923, 0.444, 21.105], [1.945, 2.49, 19.756], [1.101, 3.942, 17.287], [0.455, 0.241, 17.191], [8.221, 0.552, 12.643], [9.29, 9.71, 15.159], [10.439, 9.143, 19.245], [7.95, 5.27, 14.072], [5.45, 9.763, 18.883], [4.624, 3.573, 16.924]]}, "run_times": ["melt and quench of 2 cells with the learned potential PET-MAD, 64 runs (170 atoms): 2,538 to 6,444 s each on 4 vCPUs (AMD EPYC, Intel Xeon).", "r²SCAN relaxation, 128 runs (170 atoms): 143 to 1,009 s each on 16 vCPUs (AMD EPYC, Intel Xeon).", "HSE06 single point, 4 runs (170 atoms): 505 to 1,265 s each on 16 vCPUs (AMD EPYC, Intel Xeon)."]}